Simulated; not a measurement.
{"formula": "CuAl", "space_group": "I4_1/amd", "property": "electric field gradients and quadrupole couplings", "method": {"name": "r²SCAN", "program": "dft", "known_error": "In our tests on 74 crystals, 83 quadrupole couplings of various elements lay typically 10% from the measured ones, and within 25% four times in five, though small ones can be far off."}, "notes": ["The gradients are for atoms at rest. Vzz is the tensor's principal value of largest size. A coupling is the size of eQVzz/h, for the isotope's tabulated quadrupole moment Q (Stone, IAEA, INDC(NDS)-0833, 2021)."], "caution": "Some of these results are doubtful; see the notes after them.", "values": {"sites": {"Cu": {"Vzz_1e21_V_per_m2": -0.62, "asymmetry": 0.0, "Vzz_axis": "along c", "isotope": "63Cu", "quadrupole_coupling_size_MHz": 3.29, "highest_NQR_line_MHz": 1.65}, "Al": {"Vzz_1e21_V_per_m2": 0.07, "asymmetry": 0.0, "isotope": "27Al", "quadrupole_coupling_size_MHz": 0.232, "highest_NQR_line_MHz": 0.07}}}, "structure": {"origin_choice": 2, "cell": {"a": 3.688, "c": 7.749}, "sites": [["Cu", "4a", 0, 0.75, 0.125], ["Al", "4b", 0, 0.25, 0.375]], "relaxed_in": "r²SCAN", "starting_structure": "a calculated one from the Alexandria database"}, "ground_state": {"method": "r²SCAN", "program": "dft", "energy_above_hull_meV_per_atom": 103, "magnetic_order": "none"}, "notes_on_the_results": {"notes": ["By Löwdin's projections, Cu's d orbitals hold 9.71 electrons, and dxy + dx²−y² − (dxz + dyz)/2 − dz² is −0.01, with z along the axis of Vzz. These counts move charge from anions to cations, so they compare only between sites with like neighbours, and to about 0.03 electron. A positive imbalance makes Vzz more positive, but uneven p orbitals, which aren't counted, often outweigh it.", "At Al, a coarser mesh of k-points may change the gradient by up to a quarter, or by 0.04 × 10²¹ V/m² where it is small.", "The remaining notes are on the crystal's structure and ground state.", "The crystal lies 103 meV per atom above another structure of this formula, a measured one (COD 9017528) in space group C2/m."]}, "run_times": {"this_property": ["r²SCAN single point with electric field gradients (4 atoms, 18,000 k-points): 12 s on 16 vCPUs (AMD EPYC).", "r²SCAN single point with electric field gradients (4 atoms, 7,776 k-points): 13 s on 4 vCPUs (AMD EPYC).", "r²SCAN single point (4 atoms, 3,888 k-points): 11 s on 4 vCPUs (AMD EPYC).", "Together these used 4.8 vCPU-minutes."]}}